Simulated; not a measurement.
{"formula": "Ca2Ga2Al5", "space_group": "P4/mmm", "property": "optical response and colour of a metal", "method": {"name": "r²SCAN", "program": "dft", "known_error": "In our tests on 21 metals, its reflectance near 633 nm missed the measured one by 4 percentage points in the median, but by 19 to 28 in copper, TiN and AuAl₂, and in an earlier test by 38 in VN."}, "notes": ["The spectrum is that of independent particles, without local fields or spin–orbit coupling. The free electrons' damping isn't calculated, but taken as 0.1 eV. The transitions between bands are smeared by 0.1 eV, and their lifetimes, which would smooth peaks and dips, are left out.", "A reflectance is a flat surface's at normal incidence, and the colour is that of its mirror reflection in daylight. They and ε are means over polarisations. The film is free-standing and has that mean ε, and the sunlight is AM1.5G. The sphere is far smaller than the wavelength, and a value for a range is a mean over photon energy.", "The lowest plasmon is taken as the first energy at which ε₁ rises through zero with an ε₂ under 2, or under 5 if that zero is sharp. The strongest peak of energy loss can lie far higher. Over 8 eV ε₁ often grazes zero, so the plasmon can be many eV wide, and another zero could have counted. Its energy hasn't been tested against measurement."], "values": {"unscreened_plasma_energy_of_free_electrons_eV": 5.36, "least_unscreened_plasma_energy_over_polarisations_eV": 4.16, "polarisation_of_plasmon_and_onset": "across c", "lowest_plasmon_eV": 13.92, "interband_onset_eV": null, "reflectance_percent": {"450 nm": 69, "550 nm": 70, "633 nm": 66, "650 nm": 66}, "permittivity_at_633_nm": {"ε1": -4.0, "ε2": 42}, "interband_ε2": {"0.5 eV": 64, "0.75 eV": 34, "1 eV": 30, "1.25 eV": 24, "1.5 eV": 26, "2 eV": 41, "3 eV": 16, "5 eV": 5.0}, "plasmonic_quality_−ε1/ε2_at_633_nm": 0.1, "colour_CIELAB": {"L*": 86, "a*": -2, "b*": 0, "C*": 2}, "sunlight_absorbed_by_an_opaque_piece_percent": 33, "daylight_through_a_10_nm_film_percent": 11, "width_of_hyperbolic_range_eV": 0.0, "absorption_of_a_small_sphere_in_water_um2_per_um3": {"400 to 700 nm": 9.1, "700 to 1350 nm": 4.3}, "mean_interband_ε2_from_800_to_2500_nm": 32}, "structure": {"cell": {"a": 4.172, "c": 10.199}, "sites": [["Ca", "1a", 0, 0, 0], ["Ca", "1b", 0, 0, 0.5], ["Ga", "2h", 0.5, 0.5, 0.3801], ["Al", "1c", 0.5, 0.5, 0], ["Al", "4i", 0, 0.5, 0.2223]], "relaxed_in": "r²SCAN", "starting_structure": "a calculated one from the Alexandria database"}, "ground_state": {"method": "r²SCAN", "program": "dft", "energy_above_hull_meV_per_atom": 86, "magnetic_order": "none"}, "notes_on_the_results": {"notes": ["The free electrons' plasma energy is 5.36 eV (5.9 across c and 4.2 along c). The plasmon is given for light polarised across c, where the crystal conducts best. That polarisation's ε₁ first rises through zero at 1.39 eV, but with an ε₂ of 24 that is too damped to count as a plasmon. The lowest zero that is sharp, or has little loss, is the plasmon at 13.92 eV.", "Up to 8 eV, the mean ε₂ of the transitions between bands has a local peak of 42 at 1.8 eV. For light polarised across c, the ε₂ of the transitions between bands is already over 1 at 0.3 eV, the lowest energy that is looked at, so no onset is given. A clear window, in which it stays under 1 just above the plasmon, is looked for only where the plasmon lies under 5 eV.", "At 633 nm, depending on the polarisation, it reflects 66% across c and 68% along c, a contrast of 2 points.", "Between 0.5 and 5 eV, a small sphere of it in water absorbs with its most prominent peak at 1.36 eV, where its cross-section for each volume is 5.4 μm² per μm³ and ε is −1.3 + 24i for the polarisation that absorbs most. By 5 eV that cross-section has risen further, to 84. The sphere's plasmon needs ε₁ near −3.5 and a small ε₂.", "From 1.12 eV to 1.38 eV, ε₁ is negative for one polarisation and positive for another, and that is the widest of several such stretches. But to count as hyperbolic it has to be larger in size than ε₂ in both, and no such range is 0.05 eV wide. Within that stretch it comes nearest at 1.25 eV, where ε is −6.3 + 25i across c and 6.7 + 25i along c."]}, "run_times": {"this_property": ["r²SCAN single point with independent-particle optics (9 atoms, 384 k-points, 192-point k-mesh for the optics, 95 bands, k·p interpolation between the k-points): 35 s on 4 vCPUs (AMD EPYC)."]}}